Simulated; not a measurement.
{"formula": "LaHfAuAs3", "space_group": "P2_1/m", "property": "orbital make-up of the electronic states", "method": {"name": "r²SCAN, with Löwdin's projections of the states", "program": "our DFT code", "known_error": "In our tests on 61 crystals, our DFT code and VASP agreed within 0.05 eV on a centre and 1 point on a share nine times in ten, but another choice of orbitals often changes a share by 10 to 60% of itself, and typically moves a centre by 0.1 eV, or by 0.3 for an early metal's d and 0.7 for a metal's p."}, "notes": ["Our DFT code projects the states on free atoms' orbitals, made orthogonal by Löwdin's method, and our own script averages over energy, so counts and shares are approximate.", "A shell's centre is the mean energy of the middle 80% of its filled states, over all its element's atoms, and its marks are the means around their 10% and 90% points. Its count includes its share of the bonds, so a formally empty shell has one too.", "Energies are from the Fermi level, and states are counted down to −12 eV, or −17 for La 5d, Hf 5d, As 4s and As 4p. A shell may have gaps between its marks, so its centre is a mean and needn't be a level. Weight in a distant band can pull a mark far out, and the centre too.", "Densities of states are of both spins, and are converged to about 5%, except beside narrow peaks and in dips. Those at the Fermi level are averaged over about 0.1 eV, so beside a steep edge they take in its tail.", "The rest of the states lies in shells that aren't named, such as most elements' outer s, or in no orbital, as between the atoms. Most metals' empty p shells aren't projected on, so their neighbours' counts and shares take in part of that weight.", "The d shell of La is wide enough to take in part of the neighbours' states, so its weight in the filled states and at the Fermi level can be too high.", "The f shell of La is empty in the free atom, so its count is mixed in from other states, and its weight in the filled states and at the Fermi level depends much on the projection.", "These states are calculated without spin–orbit coupling, which would split Au 5d and Hf 5d."], "structure": {"cell": {"a": 7.86, "b": 3.992, "c": 9.156, "beta": 105.99}, "sites": [["La", "2e", 0.2132, 0.25, 0.2458], ["Hf", "2e", 0.6808, 0.25, 0.1626], ["Au", "2e", 0.1185, 0.25, 0.5783], ["As", "2e", 0.0926, 0.25, 0.8621], ["As", "2e", 0.5597, 0.25, 0.8555], ["As", "2e", 0.6958, 0.25, 0.4648]], "relaxed_in": "r²SCAN", "starting_structure": "a calculated one from the Alexandria database"}, "values": {"filled_shells": {"La 5d": {"electrons_per_atom": 2.0, "centre_eV": null, "lower_mark_eV": null, "upper_mark_eV": -0.7}, "La 4f": {"electrons_per_atom": 0.2, "centre_eV": -1.48, "lower_mark_eV": -5.2, "upper_mark_eV": -0.3}, "Hf 5d": {"electrons_per_atom": 2.9, "centre_eV": null, "lower_mark_eV": null, "upper_mark_eV": -0.9}, "Au 5d": {"electrons_per_atom": 9.6, "centre_eV": -4.73, "lower_mark_eV": -5.9, "upper_mark_eV": -2.7}, "As 4s": {"electrons_per_atom": 1.6, "centre_eV": -10.57, "lower_mark_eV": -11.5, "upper_mark_eV": -7.0}, "As 4p": {"electrons_per_atom": 3.7, "centre_eV": -2.39, "lower_mark_eV": -5.1, "upper_mark_eV": -0.6}}, "states_at_the_fermi_level_per_eV_per_atom": 0.33, "mean_states_per_eV_per_atom_in_ranges_from_the_fermi_level": {"−1.5 to 0 eV": 0.64, "−0.3 to 0 eV": 0.36, "0 to 0.3 eV": 0.28, "0 to 1.5 eV": 0.19}, "shares_at_the_fermi_level_percent": {"As 4p": 58, "Hf 5d": 12, "La 5d": 12, "Au 5d": 8, "La 4f": 4, "As 4s": 1, "the rest": 6}, "states_at_the_fermi_level_per_eV_per_atom_of_its_element": {"La 5d": 0.24, "La 4f": 0.072, "Hf 5d": 0.24, "Au 5d": 0.15, "As 4s": 0.007, "As 4p": 0.38}}, "ground_state": {"method": "r²SCAN", "program": "our DFT code", "energy_above_hull_meV_per_atom": 40, "magnetic_order": "none"}, "notes_on_the_results": {"notes": ["Part of La 5d lies far down, among the s bands, which pull its lower mark down to −9.4 eV, and can pull its centre too, which comes out at −2.84 eV, so neither is given as a value.", "Part of Hf 5d lies far down, among the s bands, which pull its lower mark down to −8.9 eV, and can pull its centre too, which comes out at −2.89 eV, so neither is given as a value.", "Within 1.5 eV of the Fermi level the density of states, per eV and atom and averaged over about 0.1 eV, is highest (0.89) at −1.35 eV. It stays above half of that from −2.78 to −0.38 eV, which reaches beyond those 1.5 eV. Within 1.5 eV of the Fermi level it is lowest (0.11) at +0.95 eV."]}, "run_times": {"this_property": ["Our DFT code, r²SCAN single point with density of states (12 atoms, 180 k-points, 1,224-point k-mesh for the density of states): 63 s on 16 vCPUs (AMD EPYC)."]}}